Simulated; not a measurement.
{"formula": "SrMg2Bi2", "space_group": "P-3m1", "property": "point defect", "of": {"defect": "Al on Mg's site"}, "method": {"name": "HSE06 supercell at one k-point, with the atoms held where r²SCAN+rVV10 left them after a search in PBEsol, and corrected for its size", "program": "VASP 6.6.1, with our DFT code for the band gap and the permittivities, and pydefect 0.10.1 for the correction"}, "notes": ["Charges from +1 to −1 were calculated, in a supercell of 50 atoms whose images lie 11.5 Å apart. There, at one mean-value k-point, away from Γ, VASP relaxed ten defect structures with PBEsol, and then, with r²SCAN+rVV10, the best at each charge that the defect held. A relaxation stops, often at its first step in the second functional, once it is predicted to gain under 4 meV more in the first or 8 meV in the second, and that gain is counted. One that runs out of steps may have up to 50 meV left. The size correction (after Kumagai and Oba) uses a static permittivity of 15.0 to 16.3 by axis.", "Only the nearest neighbours are listed, so longer bonds may be left out.", "The remaining notes are on the crystal's structure and ground state.", "The ground state's two gaps alone don't show whether spin–orbit coupling has inverted the bands.", "Without spin–orbit coupling, the gap in r²SCAN+rVV10 of a compound of Pb, Bi or Po can be far wider than the real one, as it is in PbTe and Bi₂Te₃.", "With spin–orbit coupling a gap in r²SCAN+rVV10 is usually too narrow, unless the bands are inverted, so it needn't be nearer the real one than the gap without."], "caution": "Some of these results are doubtful; see the notes after them.", "structure": {"cell": {"a": 4.798, "c": 7.936}, "sites": [["Sr", "1a", 0, 0, 0], ["Mg", "2d", "1/3", "2/3", 0.3742], ["Bi", "2d", "1/3", "2/3", 0.7467]], "relaxed_in": "r²SCAN+rVV10", "starting_structure": "a calculated one from the Materials Project"}, "values": {"host_band_gap_eV": 1.13, "stable_charges": [1, 0], "transition_levels": [{"charges": "+1/0", "above_valence_band_eV": null, "below_conduction_band_eV": null}]}, "ground_state": {"method": "r²SCAN+rVV10", "program": "our DFT code", "energy_above_hull_meV_per_atom": 0, "magnetic_order": "none"}, "notes_on_the_results": {"notes": ["VASP then ran HSE06 on three of the defect's structures and on the perfect cell, with the atoms held. Those are the states that were stable in r²SCAN or might become so, and the hybrid hasn't tested any other charge. The valence-band top is the perfect cell's highest level, moved by r²SCAN's step from its k-point to the true top, and the gap of 1.1 eV is HSE06's by our DFT code. These values leave out spin–orbit coupling, which narrows the ground state's gap by 0.57 eV.", "A carrier is widely spread in the hybrid. In so small a cell its exchange with itself and the size correction then make its level too deep, so that isn't settled.", "As the Fermi level rises through the gap, the defect's charge goes from +1 to 0. (+1/0) isn't settled, and came out 1.08 eV above the valence-band top and 0.05 eV below the conduction-band bottom. No negative state was found to be stable in the gap (though the crossing (0/−1) lies only 0.11 eV inside the conduction band).", "Counting from the valence-band top, the study from r²SCAN+rVV10's energies, in the same gap, has (+1/0) at 0.97 eV.", "At a charge of +1, it has 4 Bi at 2.84 Å and 3 Mg at 3.44 to 3.47 Å, where Mg had 4 Bi at 2.94 Å and 3 Mg at 3.41 Å. At a charge of 0, with one unpaired electron, it has 4 Bi at 2.87 Å and 3 Mg at 3.46 to 3.52 Å, where Mg had 4 Bi at 2.94 Å and 3 Mg at 3.41 Å.", "At a charge of 0 a carrier has a wide orbital, which in so small a cell gains up to 0.08 eV too much by exchange with itself, so it may be bound that much less.", "At a charge of −1 the extra electrons spread widely from each of the search's usual starting structures that settled in PBEsol, whose conduction band lies too low. So four distorted starting structures were relaxed again at a k-point where that band lies 0.35 eV higher. The lowest structure that kept those electrons localised gave no such state back at the usual k-point, with its atoms held. A DX centre isn't ruled out."], "on_the_method": {"known_error": "Twenty donors' levels were 0.13 eV from measured ones on average, but the eight deeper than 0.1 eV were 0.3 off and the worst 1.2."}}, "run_times": {"this_property": ["Our DFT code, r²SCAN single point, 2 runs (5 atoms): 4 s (75 k-points) and 8 s (288 k-points) on 4 vCPUs (AMD EPYC).", "Our DFT code, r²SCAN single point with band energies, 2 runs (5 atoms, 75 k-points): 6 s (bands at 19 k-points) and 8 s (bands at 68 k-points) on 4 vCPUs (AMD EPYC).", "Our DFT code, HSE06 single point with band energies (5 atoms, 144 k-points, bands at 1 k-point): 36 s on 16 vCPUs (AMD EPYC).", "Our DFT code, r²SCAN single point with band energies (5 atoms, 144 k-points, bands at 4 k-points): 7 s on 4 vCPUs (AMD EPYC).", "Our DFT code, r²SCAN DFPT Γ-point phonons, permittivity and Born charges with their ground state (5 atoms, 196 k-points, 847-point k-mesh for the density and further k-points of its own for the field's response): 48 s on 16 vCPUs (AMD EPYC).", "pydefect, finite-size charge corrections, 13 runs: 2 to 3 s each on 4 vCPUs (AMD EPYC), summing to 27 s.", "Its runs, timed or not, include those on the perfect crystal, and the semilocal search for the defect's structures."]}}